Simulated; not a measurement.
{"formula": "Ba2Fe2As2N", "space_group": "C2/m", "property": "magnetic ordering temperature, exchange couplings and magnons", "method": {"name": "r²SCAN linear response, with a classical Monte Carlo", "program": "The DFT code and UppASD 6.0.2"}, "notes": ["These values belong to the calculated collinear order, which may well not be the real one, and another order would have others.", "The spins are turned slightly, with all the electrons free to relax, and the energy is mapped on E = −Σ J e·e over pairs of unit vectors, so a positive J favours parallel spins.", "The model leaves out anisotropy, which can hold a collinear order against a small gain.", "The Curie–Weiss temperature is much rougher than an ordering temperature, and can have the wrong sign where couplings compete.", "A coupling's neighbours are the number of such pairs that an atom of its first site has, on average.", "With the same couplings, quantum spins S would have mean-field and Curie–Weiss temperatures (S + 1)/S times as large as these classical ones.", "The remaining notes are on the crystal's structure and ground state.", "r²SCAN's large moments can open a gap in a chalcogenide or pnictide of Fe, Co or Ni that is really a metal, as FeSe is, though a real gap may also be over twice as wide.", "r²SCAN can choose the wrong magnetic order, or give one to a crystal that really has none."], "caution": "Some of these results are doubtful; see the notes after them.", "structure": {"cell": {"a": 11.738, "b": 4.122, "c": 7.592, "beta": 122.42}, "sites": [["Ba", "4i", 0.4497, 0, 0.6986], ["Fe", "4i", 0.1751, 0, 0.0641], ["As", "4i", 0.1973, 0, 0.7549], ["N", "2a", 0, 0, 0]], "relaxed_in": "r²SCAN", "starting_structure": "a calculated one from the Alexandria database"}, "values": {"neel_temperature_K": null, "mean_field_temperature_K": null, "curie_weiss_temperature_K": -1470, "model_keeps_the_order": false, "magnon_bandwidth_meV": null, "mean_spins_with_what_they_induce_μB": {"Fe": 3.49}, "chief_couplings": [{"pair": "Fe–Fe", "distance_Å": 3.18, "neighbours": 1, "spins": "opposed", "J_meV": -113.4}, {"pair": "Fe–Fe", "distance_Å": 3.18, "neighbours": 1, "spins": "parallel", "J_meV": 51.3}, {"pair": "Fe–Fe", "distance_Å": 3.68, "neighbours": 1, "spins": "opposed", "J_meV": -248.9}, {"pair": "Fe–Fe", "distance_Å": 4.12, "neighbours": 2, "spins": "opposed", "J_meV": -31.3}, {"pair": "Fe–Fe", "distance_Å": 5.53, "neighbours": 2, "spins": "parallel", "J_meV": 6.1}, {"pair": "Fe–Fe", "distance_Å": 6.22, "neighbours": 2, "spins": "opposed", "J_meV": 3.6}, {"pair": "Fe–Fe", "distance_Å": 6.22, "neighbours": 1, "spins": "opposed", "J_meV": -1.7}, {"pair": "Fe–Fe", "distance_Å": 6.22, "neighbours": 3, "spins": "parallel", "J_meV": 0.5}, {"pair": "Fe–Fe", "distance_Å": 6.92, "neighbours": 1, "spins": "opposed", "J_meV": -8.6}]}, "ground_state": {"method": "r²SCAN", "program": "dft", "energy_above_hull_meV_per_atom": 0, "magnetic_order": "antiferromagnetic"}, "notes_on_the_results": {"notes": ["In this calculation it is an insulator.", "All of one atom's couplings add up to: Fe +495 meV. In such a sum each counts as positive where it favours this order. The model fades them out between 7 and 14 Å, and each sum is of the faded ones, though the chief couplings are given whole. Pairs that the crystal's symmetry relates have different couplings in this order, which no Heisenberg model on a rigid lattice would give. One cause may be that the order strains the cell, so that the pairs' lengths differ from those listed by up to 0.04 Å. The couplings are therefore averaged for all but the magnons, and then add up to: Fe +332 meV. In the model, parallel spins lie 356 meV per spin above this order, with the structure held.", "Cooled in UppASD, the model ends in a spiral or canted state, 2.6 meV per spin below this order. That gain is 1.6% of the cooled state's energy. In that state the Fe–Fe pairs at 3.18 Å that are parallel in this order have a mean cosine of −0.19, and the Fe–Fe pairs at 3.18 Å that are opposed in this order have a mean cosine of −0.20.", "In a classical Monte Carlo (UppASD) the cooled state orders at 262 K, against 1300 K in mean field. Since that state isn't the collinear order that was calculated, neither of its temperatures is given as a value. Couplings from small turns may not hold so far from the calculated order, so they suggest only that turning some spins would lower it.", "The response is on a k-mesh of 54 points, with a smearing of 0.05 eV.", "For Cr, Mn, Fe and Ni, r²SCAN's couplings are usually too strong (judging by Alaei et al., arXiv:2504.15764). Classical spins order too low, which partly hides that in the temperature.", "The remaining notes are on the crystal's structure and ground state.", "In its magnetic order, a distortion shifts atoms by up to 0.03 Å, which is averaged out in the structure that is given."]}, "run_times": {"this_property": ["r²SCAN single point (28 atoms, 30 k-points, spin-polarised, light settings): 12 s on 16 vCPUs (Intel Xeon).", "r²SCAN single point with exchange couplings (28 atoms, 54 k-points, spin-polarised): 5.8 min on 16 vCPUs (Intel Xeon).", "UppASD, classical Heisenberg Monte Carlo temperature scan with the model's ground state and spin waves (8 spins and 576 couplings per cell, supercells of some thousands of spins): 4.1 min on 2 vCPUs (AMD EPYC).", "Together these used 1.7 vCPU-hours."]}}